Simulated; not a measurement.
{"formula": "Ag2CdSiTeS3", "space_group": "Cm", "property": "refractive index and optical absorption", "method": {"name": "r²SCAN by independent particles, moved to HSE06's gap, without excitons, local fields, phonons or spin–orbit coupling", "program": "dft", "known_error": "In our tests on 54 crystals with direct gaps over 1.2 eV, it missed the refractive index measured below the gap by 3% on average, while Abbe numbers were about a quarter too high, and absorption near the edge was often only half the measured."}, "notes": ["If p, d or f levels of Te form a band edge, spin–orbit coupling mixes them, which can brighten a weak or forbidden transition, though not one that parity forbids, and can shrink the spread between polarisations.", "The onsets share the error of HSE06's gap. In our tests on 80 compounds of Cu or Ag, HSE06 missed the measured gap by 0.35 eV on average, and was usually too narrow.", "The remaining notes are on the crystal's structure and ground state.", "r²SCAN puts Cu's and Ag's filled d levels too high, so such a compound's gap is typically 0.6 to 1.1 eV too narrow, and can close."], "caution": "Some of these results are doubtful; see the notes after them.", "values": {"refractive_index_at_long_wavelengths": 2.53, "electronic_permittivity": 6.42, "refractive_index_at_589_nm": 2.78, "refractive_index_at_589_nm_by_polarisation": {"along b": 2.64, "at 3° from c": 2.78, "nearly perpendicular to the bc plane": 2.91}, "birefringence_at_long_wavelengths": 0.121, "birefringence_at_589_nm": 0.266, "abbe_number": null, "onset_of_direct_absorption_at_1_per_μm_eV": 2.03, "onset_above_band_gap_eV": 0.53, "onset_of_direct_absorption_at_10_per_μm_eV": 3.22, "direct_absorption_at_589_nm_per_μm": 1.5, "efficiency_of_an_ideal_solar_cell_0.5_μm_thick_by_direct_absorption_percent": 17.6}, "structure": {"cell": {"a": 8.236, "b": 7.94, "c": 7.135, "beta": 123.92}, "sites": [["Ag", "4b", 0, 0.2085, 0], ["Cd", "2a", 0.4714, 0, 0.4702], ["Si", "2a", 0.9532, 0, 0.4617], ["Te", "2a", 0.3198, 0, 0.7367], ["S", "2a", 0.8454, 0, 0.6725], ["S", "4b", 0.3625, 0.2832, 0.2453]], "relaxed_in": "r²SCAN", "starting_structure": "a calculated one from the Open Quantum Materials Database"}, "ground_state": {"method": "r²SCAN", "program": "dft", "energy_above_hull_meV_per_atom": 72, "magnetic_order": "none"}, "notes_on_the_results": {"notes": ["Every transition is moved up by 0.55 eV, which makes the least direct gap 1.71 eV, as in HSE06. The band gap in HSE06 is 1.50 eV, and without phonons nothing is absorbed between the two.", "The transition across r²SCAN's least direct gap, at Γ, is weak: its Kane energy 2|p|²/m is 0.89 eV, as a mean over polarisations. The first transition at that point whose mean Kane energy is 1 eV or more lies 0.31 eV higher.", "Direct absorption that is under 1 per μm, but can still matter in a thick piece, begins at the least direct gap of 1.71 eV.", "Some polarisation reaches 1 per μm at 1.76 eV, and at 2.31 eV all of them do, a spread of 0.56 eV. The first polarisation lies along b and the last at 11° from c, 90° apart.", "Up to 9 eV, the mean ε₂, smoothed, has peaks of 8.3 at 5.5 eV and 7.6 at 6.9 eV.", "Light of 589 nm lies above the direct gap, so the index there is the real part of a complex one, which we haven't tested and which can change fast with the wavelength. The mean index rises by 0.1379 from 656 to 486 nm, for an Abbe number of 12.9, which doesn't count, since the crystal absorbs at or near those wavelengths.", "Sunlight (AM1.5G) offers 29.0 mA/cm² above the band gap of 1.50 eV, of which a film 500 nm thick on a mirror, with no reflection at its front, absorbs 16.2 by direct transitions. With only the radiative loss of a perfect absorber with that gap, a film's efficiency would be 17.6%."]}, "run_times": {"this_property": ["HSE06 single point with band energies (8 atoms, 75 k-points, bands at 2 k-points): 24 s on 16 vCPUs (AMD EPYC).", "r²SCAN single point with independent-particle optics, 2 runs (8 atoms, 175 k-points): 27 s (1 k-point for the optics, 13 empty bands) and 4.8 min (37 empty bands) on 4 vCPUs (AMD EPYC).", "Together these used 28 vCPU-minutes."]}}